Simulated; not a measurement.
{"formula": "MgTiCoNi", "space_group": "F-43m", "property": "magnetic ground state among collinear orders", "method": {"name": "r²SCAN", "program": "dft", "known_error": "On metals of V to Ni other than oxides and halides in our tests, it told rightly whether a magnet has a net moment or is an antiferromagnet in 82 of 96, made strong magnets' net moments 14% too large on average, and gave moments to 13 of 22 that have no magnetic order. Its competing phases and elements may have used any of our builds. Put on one zero, their energies agreed within 0.13 meV per atom in nine of ten, but about one magnetic run in fifty ended in another state."}, "notes": ["The moments are spins alone, and a site's is that within a sphere whose radius is about 0.4 of its atom's shortest bond.", "r²SCAN puts the magnetic metals Cr, Fe and Co too low in energy beside many of their compounds, so one that has been made can seem unstable, most of all where that element is among its competing phases.", "Plain r²SCAN's moments in the antiferromagnetic metals that we tested were about right where the measured ones are large, but 1 to 2 μB too high where those are about 2 μB or less. Plain r²SCAN also gives moments, small or large, to many metals that have no magnetic order."], "caution": "Some of these results are doubtful; see the notes after them.", "values": {"magnetic_order": "antiferromagnetic", "kind_of_order_is_decided_in_this_method": true, "net_moment_μB_per_formula_unit": 0.0, "site_moments_μB": {"Co": [1.38, -1.38], "Ni": [0.22, -0.22]}, "list_of_orders": [{"order": "the ground state's order (spins opposed in 2/3 of the Co–Co pairs at 4.23 Å and none at 5.98 Å)", "energy_meV_per_magnetic_atom": -14.8}, {"order": "parallel spins", "energy_meV_per_magnetic_atom": 0}, {"order": "spins opposed in 2/3 of the Co–Co pairs at 4.23 Å and 1/3 at 5.98 Å", "energy_meV_per_magnetic_atom": 59}, {"order": "spins opposed in half of the Co–Co pairs at 4.23 Å and all at 5.98 Å", "energy_meV_per_magnetic_atom": 162}]}, "structure": {"cell": {"a": 5.979}, "sites": [["Mg", "4a", 0, 0, 0], ["Ti", "4b", 0.5, 0.5, 0.5], ["Co", "4c", 0.25, 0.25, 0.25], ["Ni", "4d", 0.75, 0.75, 0.75]], "relaxed_in": "r²SCAN", "starting_structure": "a calculated one from the Alexandria database"}, "ground_state": {"method": "r²SCAN", "program": "dft", "energy_above_hull_meV_per_atom": 78}, "notes_on_the_results": {"notes": ["By their coarse meshes of k-points, the list's energies can be several meV off.", "Spins are opposed in 2/3 of the Co–Co pairs at 4.23 Å and in none at 5.98 Å. The spins form alternating (100) layers, 3.0 Å apart.", "This is the lowest state found from six collinear starts. The list's distances and energies, per Co, are from rougher runs with fewer k-points, on the structure relaxed from parallel spins. With the full k-points, and relaxed only where that promised a gain, this state lies 10.1 meV per Co below parallel spins. Relaxing this order promised next to no gain, so its structure is the one to which the parallel start relaxed. The list leaves out the state without moments, which lies at +256."]}}